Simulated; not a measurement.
{"formula": "CdSnAs0.75P1.25", "space_group": "I-42d", "property": "random alloy", "of": {"alloy": "CdSn(As1-xPx)2", "x": 0.625}, "method": {"name": "r²SCAN+rVV10 on a special quasirandom cell of 80 atoms, at 0 K and without the entropy of mixing; the gap is HSE06's without spin–orbit coupling, self-consistent on one k-point, plus what a dense mesh adds in the end members, and with degenerate band edges averaged", "program": "The DFT code, and icet 4.0 for the arrangement", "known_error": "In our tests on 14 alloys of tetrahedral semiconductors, the gap (with spin–orbit coupling, where that was calculated) was on average 0.2 eV narrower than the measured one (mostly at low temperature); and six alloys' interaction parameters lay on average 0.03 eV from those fitted to phase diagrams, usually above."}, "notes": ["The distances are means over each shared site's 4 nearest atoms."], "structure": {"cell": {"a": 5.985, "c": 11.703}, "sites": [["Cd", "4a", 0, 0, 0], ["Sn", "4b", 0, 0, 0.5], [{"As": 0.375, "P": 0.625}, "8d", 0.2557, 0.25, 0.125]], "relaxed_in": "r²SCAN+rVV10", "starting_structure": "one between the relaxed CdSnAs2 and CdSnP2, both begun in the structure of CdSnAs2, which is a calculated one from the Materials Project"}, "values": {"band_gap_eV": 0.83, "band_gap_with_spin_orbit_eV": 0.8, "gap_type": "direct", "valence_top_at": "Γ", "conduction_bottom_at": "Γ", "bowing_at_this_x_eV": null, "end_members_gaps_in_this_structure_eV": {"CdSnAs2": 0.27, "CdSnP2": 1.2}, "mixing_energy_meV_per_atom": 3.1, "interaction_parameter_eV_per_shared_site": 0.027, "formation_energy_eV_per_atom": -0.167, "density_g_per_cm3": 5.17, "volume_Å3_per_atom": 26.2, "volume_above_vegards_law_percent": -0.1, "mean_nearest_neighbour_distances_Å": {"Cd–As": 2.64, "Cd–P": 2.57, "Sn–As": 2.6, "Sn–P": 2.53}}, "ground_state": {"method": "r²SCAN+rVV10", "program": "dft", "energy_above_hull_meV_per_atom": 3}, "notes_on_the_results": {"notes": ["The gap with spin–orbit coupling is HSE06's, less the 0.03 eV that the coupling takes from r²SCAN+rVV10's gap in this cell.", "The bowing has no value, since CdSnAs2's gap is so narrow that its bands may be inverted. Taken as they stand, the gaps would give 0.11 eV.", "The structure is the supercell's average, in CdSnAs2's symmetry, and the atoms lie up to 0.14 Å from its sites. A learned potential took the relaxation's first steps, and DFT finished it.", "The formation energy is relative to hcp Cd, grey Sn, black P (measured enthalpies usually start from red P or else from white P, which lies higher) and grey As."]}, "run_times": {"this_property": ["r²SCAN+rVV10 single point, 4 runs (8 atoms): from 13 s (36 k-points, spin-polarised) to 29 s (432 k-points) on 4 vCPUs (Intel Xeon), summing to 80 s.", "r²SCAN+rVV10 relaxation (8 atoms, 75 k-points, 5 steps): 15 s on 4 vCPUs (Intel Xeon).", "r²SCAN+rVV10 relaxation (8 atoms, 200 k-points, 3 steps): 16 s on 16 vCPUs (Intel Xeon).", "r²SCAN+rVV10 single point with band energies, 2 runs (8 atoms, 200 k-points): 14 s (bands at 112 k-points) and 22 s (bands at 301 k-points) on 16 vCPUs (Intel Xeon).", "r²SCAN+rVV10 single point with band energies, 5 runs: from 10 s (8 atoms, 200 k-points, bands at 3 k-points) to 2.5 min (80 atoms, 1 k-point, bands at 5 k-points) on 4 vCPUs (Intel Xeon), summing to 3.3 min.", "r²SCAN+rVV10 single point with density of states (8 atoms, 75 k-points, 600-point k-mesh for the density of states): 29 s on 4 vCPUs (Intel Xeon).", "r²SCAN+rVV10+SOC single point with density of states (8 atoms, 75 k-points, 600-point k-mesh for the density of states): 40 s on 16 vCPUs (AMD EPYC).", "r²SCAN+rVV10+SOC single point with band energies, 2 runs: 23 s (8 atoms, 75 k-points, bands at 9 k-points) and 3.6 min (80 atoms, 1 k-point, bands at 1 k-point) on 16 vCPUs (Intel Xeon).", "r²SCAN+rVV10+SOC single point with band energies, 2 runs (8 atoms, 10 k-points, bands at 2 k-points): 26 to 41 s each on 4 vCPUs (Intel Xeon).", "The learned potential PET-MAD, first guess at the structure, which DFT may not use (8 atoms): 12 s on 4 vCPUs (AMD EPYC).", "r²SCAN+rVV10 single point, 5 runs (8 atoms): from 9 s (75 k-points, spin-polarised) to 16 s (80 k-points) on 4 vCPUs (AMD EPYC), summing to 62 s.", "r²SCAN+rVV10 relaxation (8 atoms, 5×5×5 k-mesh, 5 steps): 16 s on 4 vCPUs (AMD EPYC).", "r²SCAN+rVV10 relaxation (80 atoms, 2×2×2 k-mesh, 4 steps): 2.0 min on 16 vCPUs (AMD EPYC).", "r²SCAN+rVV10 single point with band energies, 2 runs (8 atoms, 147 k-points): 9 s (bands at 3 k-points) and 20 s (bands at 70 k-points) on 4 vCPUs (AMD EPYC).", "The learned potential PET-MAD, relaxations of the shaken end members, with the choice of their supercell (80 atoms): 76 s on 4 vCPUs (AMD EPYC).", "HSE06 single point with band energies, 2 runs (8 atoms, 75 k-points, bands at 2 k-points): 65 s to 3.4 min each on 4 vCPUs (Intel Xeon).", "HSE06 single point with band energies, 2 runs (8 atoms, 10 k-points, bands at 2 k-points): 29 to 40 s each on 16 vCPUs (Intel Xeon).", "icet and the learned potential PET-MAD, search for a special quasirandom structure, and its relaxation to start DFT from (80 atoms): 2.0 min on 4 vCPUs (AMD EPYC).", "HSE06 single point with unfolded bands (80 atoms, 1 k-point, bands at 1 k-point): 11 min on 32 vCPUs (AMD EPYC).", "HSE06 single point with unfolded bands (80 atoms, 1 k-point, bands at 1 k-point): 24 min on 60 vCPUs (Intel Xeon).", "Together these used 33 vCPU-hours.", "Of these, the runs added for a random alloy's supercell (methods run: r²SCAN+rVV10, a learned potential, HSE06, r²SCAN+rVV10+SOC) used 33 vCPU-hours.", "A calculation may also rest on runs that weren't added for it.", "Its runs, timed or not, include those on its pure end members."]}}